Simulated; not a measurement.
{"material": "amorphous SiO₂/largely crystalline HfO₂ with an oxide layer of 75% Na and 25% Dy", "family": "dipole layers between amorphous silica and largely crystalline hafnia", "design": {"dopant": "Na", "codopant": "Dy", "share": 25}, "added_cations_1e14_per_cm2": {"Dy": 1.81, "Na": 5.44}, "method": "Learned potentials made this structure. NEP89 quenched the two films, and PET-MAD relaxed them, and then, with every mass set to 25 u, melted the middle of the stack at 5000 K, held it at 3200 K for 4.5 ps, cooled it to 1400 K in 9 ps and then to 100 K, and relaxed it. r²SCAN in our DFT code at 500 eV (PAW, Γ point, dipole correction) then relaxed it for up to 12 steps, towards 0.12 eV/Å. Atoms tagged 0 stayed where the potentials put them, and those tagged 2 moved as one body. The undoped stacks' and crystalline oxides' values were calculated beforehand in our DFT code, with the same PAW files. A threshold shift is the vacuum step of a blank, which is the same stack with a layer of HfO₂, less this stack's. The learned potential is poor for open 4f shells, so it melted Y in place of Dy, and only the DFT relaxation tells the two apart. There Dy is trivalent, with its 4f electrons held in the core, so their levels are left out of the gap.", "check_against_measurements": "This method missed its check: for six elements, differences between mean shifts were 0.32 V off, where 0.25 was allowed and predicting no change gives 0.44. That supports a large change's direction, and not its size. The other quantities are unchecked. Measured with Dy alone, in other stacks: about −0.25 V from a 1 nm cap, of which an unknown share reached the interface (Van Elshocht et al., Journal of Vacuum Science and Technology B 27, 209, 2009). No measured shift was compared for Na.", "limits": "There is no silicon channel, gate metal or fixed charge, and the layer was put at the interface by hand. The potentials have no explicit long-range electrostatics. PET-MAD's energies favour large dipoles more than r²SCAN's do, so it probably exaggerates differences between layers. The slab's free faces can set its gap. The melt's height is fixed by an assumed volume for each oxide, which the added thickness mostly repeats.", "note": "This is one small glass. Its step scatters from glass to glass by 0.6 to 1.2 V, depending on the layer, so only the mean of many is a prediction. A state's shares are as our DFT code divides it among the atoms, and another division would give other shares.", "caution": "Some of these results are doubtful; see the notes after them.", "zero_of_the_shifts": "The blank only adds HfO₂ to HfO₂, which should shift nothing, yet its vacuum step lies 0.26 ± 0.05 V from that of the stack with no layer, for an unknown cause. So the zero of these shifts is unsure by about that much, and those from the blank were mostly more negative than the measured ones.", "threshold_shift_of_all_cells_V": {"mean": -1.34, "standard_error": 0.082, "cells": 127, "mean_from_the_stack_with_no_layer": -1.087}, "r2SCAN": {"vacuum_step_hafnia_less_silica_eV": 0.067, "slab_gap_eV": 4.1, "highest_filled_state_shares": {"O": 0.95, "Si": 0.0, "Hf": 0.04, "Na": 0.01, "Dy": 0.01}, "lowest_empty_state_shares": {"O": 0.69, "Si": 0.2, "Hf": 0.02, "Na": 0.07, "Dy": 0.02}, "threshold_shift_V": -1.018, "largest_force_left_eV_per_angstrom": 0.138, "dopants": {"Dy": {"effective_coordination_number": 5.96, "oxygen_bond_angstrom": 2.294, "share_of_its_oxygens_on_Si": 0.42, "share_of_its_oxygens_on_Hf": 0.75}, "Na": {"effective_coordination_number": 4.18, "oxygen_bond_angstrom": 2.359, "share_of_its_oxygens_on_Si": 0.76, "share_of_its_oxygens_on_Hf": 0.33}}, "Si_O_Si_bridges": 43, "oxygens_on_one_Si": 10, "O_O_bonds": 0}, "structure_from_the_learned_potentials": {"cell_angstrom": [10.5, 10.5, 28.0], "elements": "O O O O Si O O Si O O O Si O O Si O O Si O O O O O O O O O O Si O Si O Si O O Si O Si O O O O Si O Si O O Si O O Si Si Si O O Si O O O O O Si Si O Si Si O Si Si Si O O O O O O O O O O Hf Hf Hf Hf Hf O Hf O O Hf Hf O O O O O O O O Hf O O O Hf Hf O Hf O O Hf Hf O Hf O O Hf O O O O O O Hf O O Hf Hf Hf O O Hf Hf Hf O Hf O O O O O O O O O O O O Na Na Na Dy Na Na Na O O Dy O", "tags": "01000010101100001000110010110110011101110110101010101000111111100011011021212121222121112212122222112212122111122221211112211211211122221111122111111111111111", "positions_angstrom": [[1.927, 1.31, 7.51], [7.452, 8.764, 12.495], [3.949, 4.829, 5.738], [0.362, 1.265, 5.389], [1.901, 1.433, 5.877], [4.692, 8.739, 5.254], [7.678, 7.428, 14.662], [2.369, 4.428, 5.868], [9.975, 2.814, 15.521], [0.579, 6.617, 7.312], [8.051, 5.639, 12.227], [7.666, 6.021, 15.413], [9.398, 4.539, 7.089], [5.057, 4.369, 7.939], [8.849, 8.543, 5.934], [2.846, 0.21, 5.362], [0.66, 9.277, 12.026], [0.757, 1.27, 8.626], [10.086, 7.746, 5.213], [2.122, 8.178, 5.733], [9.103, 0.231, 11.726], [4.566, 3.075, 17.181], [7.41, 8.107, 5.301], [7.438, 3.297, 8.315], [6.684, 2.948, 12.542], [5.612, 6.641, 6.548], [4.886, 8.006, 9.516], [2.475, 8.408, 10.366], [5.364, 5.053, 6.508], [0.716, 3.95, 11.874], [5.253, 2.915, 11.791], [6.166, 9.104, 7.372], [8.04, 3.655, 6.838], [4.144, 3.913, 12.281], [0.4, 5.104, 9.423], [9.015, 8.008, 9.114], [9.86, 1.13, 7.821], [10.182, 10.271, 12.898], [5.56, 2.852, 10.125], [0.491, 2.536, 9.6], [2.357, 2.89, 5.315], [8.056, 9.088, 9.876], [7.707, 8.946, 14.132], [6.804, 4.389, 6.027], [0.076, 3.879, 10.449], [1.598, 4.3, 7.324], [4.509, 9.411, 11.705], [5.981, 8.136, 6.065], [6.699, 0.385, 11.121], [1.528, 5.65, 5.114], [5.096, 0.221, 10.967], [9.491, 1.085, 6.234], [6.107, 3.939, 9.094], [8.904, 10.156, 5.782], [3.611, 9.394, 7.56], [0.962, 7.053, 5.795], [4.45, 1.428, 11.818], [0.011, 8.306, 9.604], [8.645, 6.538, 9.651], [1.127, 0.117, 9.708], [6.592, 5.169, 10.018], [7.837, 9.774, 11.323], [3.977, 8.055, 10.91], [8.875, 8.168, 7.508], [4.966, 9.235, 8.451], [0.256, 5.11, 7.827], [4.024, 6.883, 11.927], [8.074, 5.399, 10.664], [3.306, 9.262, 5.961], [1.074, 9.161, 10.442], [4.931, 0.098, 9.355], [8.444, 2.309, 6.014], [2.63, 6.641, 22.824], [2.598, 0.246, 19.14], [2.626, 1.392, 22.827], [2.561, 2.814, 18.765], [6.128, 9.081, 22.883], [0.654, 0.577, 17.16], [4.375, 1.431, 20.873], [9.269, 9.592, 14.095], [9.629, 5.27, 21.353], [4.378, 2.685, 22.457], [0.879, 7.933, 22.455], [9.686, 4.19, 16.976], [7.877, 7.934, 22.454], [2.6, 8.039, 18.888], [0.877, 6.864, 18.664], [9.682, 0.342, 19.303], [7.877, 1.434, 20.872], [0.878, 2.683, 22.456], [0.941, 1.618, 18.884], [2.629, 9.082, 22.886], [0.822, 8.416, 17.183], [0.88, 4.155, 21.067], [0.874, 1.433, 20.871], [2.629, 3.833, 22.884], [9.627, 6.638, 22.825], [7.875, 6.684, 20.87], [2.251, 2.97, 15.823], [2.685, 9.571, 17.307], [6.126, 6.64, 22.825], [9.628, 3.829, 22.878], [4.221, 8.339, 16.925], [2.631, 0.02, 21.358], [9.656, 9.524, 17.716], [6.128, 1.392, 22.827], [6.128, 5.27, 21.354], [7.804, 3.37, 17.242], [9.492, 5.577, 18.886], [7.889, 7.028, 18.755], [1.061, 1.492, 15.386], [7.878, 9.407, 21.067], [6.128, 0.02, 21.357], [9.629, 9.078, 22.878], [6.129, 3.832, 22.882], [7.939, 1.787, 18.718], [4.376, 6.682, 20.868], [6.17, 2.857, 19.086], [4.376, 0.414, 17.223], [9.897, 2.826, 18.543], [6.156, 5.543, 19.252], [4.378, 4.155, 21.067], [4.378, 7.932, 22.455], [6.088, 8.051, 18.858], [2.465, 10.448, 15.406], [7.879, 2.685, 22.455], [4.49, 1.653, 18.756], [6.078, 4.332, 17.659], [4.378, 9.405, 21.068], [2.614, 5.513, 19.182], [2.794, 4.279, 17.398], [4.337, 7.032, 18.669], [9.63, 0.02, 21.355], [0.882, 9.406, 21.068], [2.629, 5.27, 21.355], [7.878, 4.156, 21.066], [6.544, 9.741, 14.877], [0.986, 5.273, 17.177], [6.166, 0.373, 19.194], [7.277, 6.002, 16.995], [9.138, 5.328, 15.309], [9.628, 1.388, 22.828], [0.877, 6.681, 20.87], [4.358, 5.583, 17.218], [8.14, 8.37, 17.203], [0.532, 1.015, 13.443], [8.094, 0.462, 17.283], [4.271, 1.752, 15.39], [5.647, 5.668, 12.773], [2.236, 2.283, 12.141], [6.222, 9.594, 17.228], [4.212, 9.008, 14.342], [8.136, 1.853, 10.002], [2.482, 5.362, 12.081], [9.691, 8.098, 19.169], [8.921, 3.957, 10.515], [8.355, 3.916, 13.585], [6.721, 4.926, 14.689]]}, "structure_after_r2SCAN": {"cell_angstrom": [10.5, 10.5, 28.0], "elements": "O O O O Si O O Si O O O Si O O Si O O Si O O O O O O O O O O Si O Si O Si O O Si O Si O O O O Si O Si O O Si O O Si Si Si O O Si O O O O O Si Si O Si Si O Si Si Si O O O O O O O O O O Hf Hf Hf Hf Hf O Hf O O Hf Hf O O O O O O O O Hf O O O Hf Hf O Hf O O Hf Hf O Hf O O Hf O O O O O O Hf O O Hf Hf Hf O O Hf Hf Hf O Hf O O O O O O O O O O O O Na Na Na Dy Na Na Na O O Dy O", "tags": "01000010101100001000110010110110011101110110101010101000111111100011011021212121222121112212122222112212122111122221211112211211211122221111122111111111111111", "positions_angstrom": [[1.927, 1.31, 7.51], [7.696, 8.85, 12.257], [3.949, 4.829, 5.738], [0.362, 1.265, 5.389], [1.901, 1.433, 5.877], [4.692, 8.739, 5.254], [7.451, 7.78, 14.42], [2.369, 4.428, 5.868], [10.19, 3.383, 15.06], [0.579, 6.617, 7.312], [7.985, 5.707, 12.24], [7.914, 6.379, 14.969], [9.398, 4.539, 7.089], [5.057, 4.369, 7.939], [8.849, 8.543, 5.934], [2.846, 0.21, 5.362], [0.754, 9.393, 11.981], [0.757, 1.27, 8.626], [10.086, 7.746, 5.213], [2.122, 8.178, 5.733], [9.221, 0.366, 11.47], [4.794, 3.704, 16.594], [7.41, 8.107, 5.301], [7.438, 3.297, 8.315], [6.873, 2.881, 12.479], [5.612, 6.641, 6.548], [4.92, 7.975, 9.471], [2.554, 8.462, 10.334], [5.364, 5.053, 6.508], [0.919, 3.969, 11.827], [5.392, 2.872, 11.845], [6.166, 9.104, 7.372], [8.04, 3.655, 6.838], [4.335, 3.803, 12.549], [0.434, 5.143, 9.408], [9.081, 8.047, 9.092], [9.86, 1.13, 7.821], [10.27, 10.48, 12.705], [5.551, 2.936, 10.162], [0.524, 2.568, 9.581], [2.357, 2.89, 5.315], [8.106, 9.2, 9.674], [7.8, 9.252, 13.856], [6.804, 4.389, 6.027], [0.177, 3.93, 10.454], [1.598, 4.3, 7.324], [4.64, 9.33, 11.665], [5.981, 8.136, 6.065], [6.758, 0.43, 10.997], [1.528, 5.65, 5.114], [5.166, 0.176, 10.944], [9.491, 1.085, 6.234], [6.125, 3.973, 9.092], [8.904, 10.156, 5.782], [3.611, 9.394, 7.56], [0.962, 7.053, 5.795], [4.556, 1.387, 11.811], [0.075, 8.361, 9.574], [8.706, 6.614, 9.698], [1.213, 0.156, 9.696], [6.673, 5.209, 9.957], [7.967, 9.892, 11.103], [4.02, 7.986, 10.872], [8.875, 8.168, 7.508], [4.966, 9.235, 8.451], [0.256, 5.11, 7.827], [4.005, 6.763, 11.822], [8.113, 5.474, 10.69], [3.306, 9.262, 5.961], [1.154, 9.196, 10.412], [4.906, 0.093, 9.347], [8.444, 2.309, 6.014], [2.922, 7.274, 22.23], [2.877, 0.898, 18.55], [2.918, 2.025, 22.233], [2.796, 3.455, 18.131], [6.419, 9.714, 22.288], [0.92, 1.222, 16.58], [4.667, 2.064, 20.278], [9.377, 9.827, 13.921], [9.92, 5.903, 20.758], [4.67, 3.318, 21.862], [1.171, 8.566, 21.86], [9.872, 4.943, 16.629], [8.168, 8.567, 21.86], [2.888, 8.688, 18.331], [1.195, 7.528, 18.099], [9.953, 0.948, 18.69], [8.169, 2.067, 20.278], [1.17, 3.316, 21.861], [1.197, 2.254, 18.304], [2.92, 9.715, 22.292], [1.121, 9.058, 16.585], [1.171, 4.788, 20.472], [1.166, 2.066, 20.276], [2.92, 4.466, 22.29], [9.918, 7.271, 22.23], [8.167, 7.317, 20.275], [2.469, 3.715, 15.17], [2.956, 10.226, 16.746], [6.418, 7.273, 22.23], [9.92, 4.462, 22.283], [4.473, 8.968, 16.363], [2.922, 0.653, 20.763], [9.92, 10.137, 17.08], [6.419, 2.025, 22.233], [6.42, 5.903, 20.759], [8.084, 3.836, 16.669], [9.84, 6.172, 18.441], [8.172, 7.676, 18.218], [1.302, 2.156, 14.841], [8.169, 10.04, 20.472], [6.42, 0.653, 20.762], [9.92, 9.711, 22.284], [6.42, 4.465, 22.287], [8.189, 2.344, 18.125], [4.668, 7.314, 20.273], [6.42, 3.469, 18.477], [4.652, 1.057, 16.632], [10.173, 3.48, 18.009], [6.42, 6.161, 18.621], [4.669, 4.788, 20.473], [4.669, 8.565, 21.86], [6.374, 8.659, 18.269], [2.731, 11.131, 14.856], [8.17, 3.318, 21.861], [4.735, 2.293, 18.159], [6.362, 4.894, 17.027], [4.67, 10.038, 20.474], [2.924, 6.157, 18.568], [3.059, 4.928, 16.783], [4.615, 7.631, 18.08], [9.921, 0.653, 20.76], [1.174, 10.039, 20.474], [2.92, 5.903, 20.76], [8.169, 4.789, 20.471], [6.691, 10.246, 14.383], [1.223, 5.947, 16.607], [6.457, 0.997, 18.594], [7.998, 6.378, 16.609], [9.375, 5.79, 14.655], [9.92, 2.021, 22.233], [1.169, 7.314, 20.276], [4.652, 6.216, 16.588], [8.392, 8.961, 16.611], [0.536, 1.316, 13.11], [8.367, 1.048, 16.659], [4.484, 2.468, 14.728], [5.679, 5.755, 12.816], [2.346, 2.188, 11.664], [6.465, 10.213, 16.691], [4.427, 9.628, 14.01], [8.057, 2.115, 10.307], [2.592, 5.223, 12.707], [9.98, 8.723, 18.552], [9.028, 4.065, 10.607], [8.537, 3.952, 13.602], [6.847, 5.172, 14.716]]}, "notes_on_the_results": {"known_limit": "Where our DFT code holds a lanthanide's 4f shell in the core, it uses pslibrary's PAW files with an added f projector. That projector was set by agreement with VASP, so a repeat in VASP isn't wholly independent. "}, "run_times": ["melt and quench of 2 cells with the learned potential PET-MAD, 64 runs (158 atoms): 2,603 to 5,170 s each on 4 vCPUs (AMD EPYC, Intel Xeon).", "r²SCAN relaxation in our DFT code, 127 runs (158 atoms): 119 to 779 s each on 16 vCPUs (AMD EPYC, Intel Xeon).", "HSE06 single point in our DFT code, 4 runs (158 atoms): 431 to 1,361 s each on 16 vCPUs (AMD EPYC, Intel Xeon)."]}